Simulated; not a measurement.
{"material": "amorphous SiO₂/largely crystalline HfO₂ with an oxide layer of 75% In and 25% Ca", "family": "dipole layers between amorphous silica and largely crystalline hafnia", "design": {"dopant": "Ca", "codopant": "In", "share": 75}, "added_cations_1e14_per_cm2": {"Ca": 1.81, "In": 5.44}, "method": "Learned potentials made this structure. NEP89 quenched the two films, and PET-MAD relaxed them, and then, with every mass set to 25 u, melted the middle of the stack at 5000 K, held it at 3200 K for 4.5 ps, cooled it to 1400 K in 9 ps and then to 100 K, and relaxed it. r²SCAN at 500 eV (PAW, Γ point, dipole correction) then relaxed it for up to 12 steps, towards 0.12 eV/Å. Atoms tagged 0 stayed where the potentials put them, and those tagged 2 moved as one body. The undoped stacks' and crystalline oxides' values were calculated beforehand in the DFT code, with the same PAW files. A threshold shift is the vacuum step of a blank, which is the same stack with a layer of HfO₂, less this stack's.", "check_against_measurements": "This method missed its check: for six elements, differences between mean shifts were 0.32 V off, where 0.25 was allowed and predicting no change gives 0.44. That supports a large change's direction, and not its size. The other quantities are unchecked. No measured shift was compared for Ca. No measured shift was compared for In.", "limits": "There is no silicon channel, gate metal or fixed charge, and the layer was put at the interface by hand. The potentials have no explicit long-range electrostatics. PET-MAD's energies favour large dipoles more than r²SCAN's do, so it probably exaggerates differences between layers. The slab's free faces can set its gap. The melt's height is fixed by an assumed volume for each oxide, which the added thickness mostly repeats.", "note": "This is one small glass. Its step scatters from glass to glass by 0.6 to 1.2 V, depending on the layer, so only the mean of many is a prediction. A state's shares are as the DFT code divides it among the atoms, and another division would give other shares.", "zero_of_the_shifts": "The blank only adds HfO₂ to HfO₂, which should shift nothing, yet its vacuum step lies 0.26 ± 0.05 V from that of the stack with no layer, for an unknown cause. So the zero of these shifts is unsure by about that much, and those from the blank were mostly more negative than the measured ones.", "threshold_shift_of_all_cells_V": {"mean": -0.485, "standard_error": 0.079, "cells": 127, "mean_from_the_stack_with_no_layer": -0.219}, "r2SCAN": {"vacuum_step_hafnia_less_silica_eV": -1.896, "slab_gap_eV": 3.519, "highest_filled_state_shares": {"Si": 0.02, "O": 0.94, "Hf": 0.01, "Ca": 0.01, "In": 0.02}, "lowest_empty_state_shares": {"Si": 0.03, "O": 0.55, "Hf": 0.08, "Ca": 0.01, "In": 0.32}, "threshold_shift_V": 0.477, "largest_force_left_eV_per_angstrom": 0.064, "dopants": {"Ca": {"effective_coordination_number": 5.48, "oxygen_bond_angstrom": 2.389, "share_of_its_oxygens_on_Si": 0.83, "share_of_its_oxygens_on_Hf": 0.08}, "In": {"effective_coordination_number": 4.51, "oxygen_bond_angstrom": 2.099, "share_of_its_oxygens_on_Si": 0.68, "share_of_its_oxygens_on_Hf": 0.27}}, "Si_O_Si_bridges": 38, "oxygens_on_one_Si": 20, "O_O_bonds": 0}, "structure_from_the_learned_potentials": {"cell_angstrom": [10.5, 10.5, 29.0], "elements": "Si O O Si Si Si Si O O Si Si O Si O O O O O O Si O O Si O O O O Si O Si O Si O O O O O O Si O O O Si O Si O Si Si O Si O Si Si O O Si O O O O O O O Si O Si O O O O O O O O O Hf Hf Hf O O O Hf O Hf O Hf O Hf Hf Hf O O O Hf O O Hf Hf O O Hf Hf O O O Hf O O Hf O O Hf O O O O O Hf Hf O O Hf O O Hf O O Hf Hf O O O O O O O O O O O Hf O O O O O O O Ca In O O In In O O O In Ca O In O In", "tags": "0001100000110101011101100110010111110111010011111000110111100100101010101212122222122221221121121121212111221112112121221122122221112112112111221111111111111111111", "positions_angstrom": [[0.76, 0.581, 5.95], [4.452, 4.374, 8.116], [8.65, 3.185, 6.839], [7.943, 3.767, 16.376], [0.152, 5.419, 9.859], [4.683, 7.5, 6.649], [5.706, 1.906, 6.042], [0.191, 9.733, 6.656], [2.17, 0.05, 5.297], [8.631, 1.666, 6.25], [6.877, 7.555, 10.604], [4.09, 6.065, 10.002], [9.533, 9.768, 7.799], [9.939, 6.914, 18.07], [4.379, 6.017, 6.036], [0.218, 5.062, 11.445], [1.183, 1.844, 6.875], [2.429, 9.957, 12.287], [6.939, 6.506, 11.809], [2.546, 4.602, 15.069], [5.341, 3.475, 5.777], [5.733, 0.118, 9.701], [7.327, 6.098, 13.328], [3.704, 10.429, 7.552], [3.813, 7.754, 8.005], [1.684, 1.661, 13.621], [9.99, 6.916, 9.689], [9.352, 4.511, 7.442], [2.787, 3.875, 6.139], [2.0, 7.246, 15.994], [4.206, 8.718, 5.659], [7.756, 3.013, 13.442], [10.139, 9.648, 9.306], [6.98, 4.496, 13.343], [1.769, 4.446, 16.506], [3.972, 1.539, 12.16], [7.197, 1.58, 5.499], [5.377, 8.176, 10.393], [3.25, 4.842, 9.318], [6.435, 6.956, 14.346], [8.646, 0.603, 7.492], [3.374, 3.761, 10.584], [1.56, 3.396, 7.086], [2.054, 3.38, 8.632], [4.009, 7.627, 9.644], [2.511, 8.72, 15.732], [1.925, 8.573, 11.698], [2.904, 0.776, 13.138], [2.717, 8.359, 10.292], [7.62, 7.162, 7.798], [9.89, 1.242, 5.256], [4.726, 0.668, 8.582], [2.526, 2.454, 9.993], [9.132, 2.937, 12.699], [8.622, 8.436, 7.795], [9.742, 8.407, 10.289], [7.131, 6.721, 9.249], [3.549, 1.382, 9.461], [1.24, 2.087, 10.801], [9.582, 4.357, 9.039], [0.354, 4.46, 6.807], [0.275, 8.512, 11.555], [4.675, 0.869, 5.322], [4.265, 4.461, 6.491], [3.81, 3.774, 14.652], [3.661, 10.243, 5.927], [1.711, 5.597, 9.292], [8.454, 5.859, 7.214], [2.222, 7.4, 12.773], [5.608, 1.663, 7.659], [1.39, 4.574, 13.874], [6.298, 7.531, 6.911], [2.254, 4.958, 19.28], [6.496, 1.574, 23.741], [7.507, 8.54, 19.778], [5.057, 1.573, 22.216], [6.103, 1.6, 18.496], [10.313, 5.068, 22.211], [6.17, 10.322, 21.929], [8.94, 5.067, 23.68], [3.644, 6.828, 21.736], [10.308, 1.572, 22.213], [7.764, 2.82, 17.734], [5.055, 8.574, 22.221], [3.642, 10.326, 21.733], [7.643, 10.321, 23.313], [8.902, 3.312, 21.728], [3.357, 6.754, 19.558], [7.646, 6.82, 23.314], [7.646, 3.317, 23.311], [6.632, 4.704, 16.396], [7.987, 2.818, 15.073], [3.684, 8.578, 23.693], [0.591, 5.069, 17.923], [7.474, 4.95, 19.519], [8.896, 6.822, 21.729], [3.431, 10.308, 19.624], [8.56, 10.307, 19.63], [1.244, 8.573, 23.741], [9.99, 5.089, 20.0], [2.393, 6.822, 23.318], [8.847, 3.258, 19.615], [6.179, 3.321, 21.92], [2.318, 1.739, 19.535], [2.034, 10.063, 18.161], [3.529, 3.364, 19.655], [0.929, 3.32, 21.92], [6.501, 5.068, 23.741], [0.81, 1.36, 18.206], [4.543, 0.264, 17.943], [0.52, 6.94, 15.388], [2.395, 3.32, 23.315], [3.814, 0.147, 14.343], [4.677, 6.807, 18.066], [0.922, 6.822, 21.927], [4.763, 8.699, 19.848], [0.92, 10.323, 21.927], [8.543, 6.784, 19.593], [2.391, 10.324, 23.317], [8.936, 8.572, 23.684], [10.416, 3.205, 18.26], [6.039, 8.605, 18.058], [3.686, 1.573, 23.69], [3.651, 3.319, 21.732], [5.962, 5.242, 18.175], [6.171, 6.823, 21.93], [1.249, 5.07, 23.741], [10.307, 8.573, 22.213], [5.062, 5.07, 22.217], [9.225, 4.804, 16.573], [4.941, 3.345, 18.203], [9.988, 8.535, 20.133], [8.892, 10.323, 21.727], [4.718, 5.139, 20.096], [4.798, 1.542, 20.121], [6.496, 8.572, 23.744], [9.999, 10.226, 18.162], [5.472, 8.902, 16.185], [1.243, 1.576, 23.742], [7.485, 1.636, 19.949], [0.706, 8.569, 18.567], [2.202, 8.392, 19.938], [3.689, 5.071, 23.686], [8.936, 1.567, 23.686], [8.529, 8.781, 15.912], [8.896, 6.354, 13.758], [1.772, 1.614, 16.589], [6.605, 2.065, 12.811], [4.752, 3.592, 12.725], [0.623, 3.03, 12.533], [7.117, 10.392, 18.109], [8.172, 8.567, 10.764], [8.914, 6.822, 15.978], [3.161, 0.162, 16.249], [10.004, 1.511, 20.097], [6.013, 9.378, 12.972], [3.036, 6.23, 15.244], [0.46, 6.312, 13.206], [4.185, 8.181, 14.15], [7.243, 6.922, 17.88], [6.982, 9.05, 14.71], [1.91, 7.012, 17.661], [5.724, 0.459, 11.733]]}, "structure_after_r2SCAN": {"cell_angstrom": [10.5, 10.5, 29.0], "elements": "Si O O Si Si Si Si O O Si Si O Si O O O O O O Si O O Si O O O O Si O Si O Si O O O O O O Si O O O Si O Si O Si Si O Si O Si Si O O Si O O O O O O O Si O Si O O O O O O O O O Hf Hf Hf O O O Hf O Hf O Hf O Hf Hf Hf O O O Hf O O Hf Hf O O Hf Hf O O O Hf O O Hf O O Hf O O O O O Hf Hf O O Hf O O Hf O O Hf Hf O O O O O O O O O O O Hf O O O O O O O Ca In O O In In O O O In Ca O In O In", "tags": "0001100000110101011101100110010111110111010011111000110111100100101010101212122222122221221121121121212111221112112121221122122221112112112111221111111111111111111", "positions_angstrom": [[0.76, 0.581, 5.95], [4.452, 4.374, 8.116], [8.65, 3.185, 6.839], [7.432, 3.586, 16.247], [0.155, 5.378, 9.857], [4.683, 7.5, 6.649], [5.706, 1.906, 6.042], [0.191, 9.733, 6.656], [2.17, 0.05, 5.297], [8.631, 1.666, 6.25], [6.819, 7.536, 10.59], [4.073, 6.044, 10.008], [9.533, 9.768, 7.799], [9.403, 6.716, 17.922], [4.379, 6.017, 6.036], [0.213, 4.864, 11.39], [1.183, 1.844, 6.875], [2.601, 9.605, 12.468], [6.731, 6.487, 11.792], [2.261, 4.359, 15.116], [5.341, 3.475, 5.777], [5.732, 0.072, 9.666], [7.271, 5.912, 13.189], [3.704, 10.429, 7.552], [3.813, 7.754, 8.005], [1.422, 1.293, 13.498], [10.0, 6.893, 9.779], [9.352, 4.511, 7.442], [2.787, 3.875, 6.139], [1.656, 7.05, 15.929], [4.206, 8.718, 5.659], [7.566, 2.834, 13.326], [10.1, 9.634, 9.319], [6.825, 4.336, 13.163], [1.405, 4.219, 16.516], [3.81, 1.386, 12.177], [7.197, 1.58, 5.499], [5.334, 8.182, 10.358], [3.24, 4.816, 9.324], [6.622, 6.726, 14.429], [8.646, 0.603, 7.492], [3.328, 3.73, 10.604], [1.56, 3.396, 7.086], [2.054, 3.38, 8.632], [3.973, 7.6, 9.63], [2.15, 8.531, 15.619], [1.878, 8.405, 11.686], [2.796, 0.592, 13.162], [2.659, 8.306, 10.266], [7.62, 7.162, 7.798], [9.89, 1.242, 5.256], [4.726, 0.668, 8.582], [2.501, 2.426, 9.98], [8.987, 2.718, 12.685], [8.622, 8.436, 7.795], [9.716, 8.403, 10.324], [7.128, 6.71, 9.247], [3.57, 1.388, 9.473], [1.204, 1.982, 10.73], [9.582, 4.357, 9.039], [0.354, 4.46, 6.807], [0.253, 8.588, 11.572], [4.675, 0.869, 5.322], [4.265, 4.461, 6.491], [3.532, 3.509, 14.757], [3.661, 10.243, 5.927], [1.706, 5.589, 9.292], [8.454, 5.859, 7.214], [2.102, 7.126, 12.649], [5.608, 1.663, 7.659], [1.185, 4.286, 13.862], [6.298, 7.531, 6.911], [1.623, 4.811, 19.205], [5.813, 1.399, 23.584], [6.867, 8.362, 19.62], [4.375, 1.398, 22.058], [5.471, 1.414, 18.331], [9.63, 4.893, 22.054], [5.487, 10.146, 21.771], [8.258, 4.892, 23.522], [2.961, 6.653, 21.579], [9.625, 1.397, 22.055], [7.215, 2.616, 17.583], [4.372, 8.399, 22.064], [2.959, 10.151, 21.576], [6.96, 10.146, 23.156], [8.219, 3.137, 21.571], [2.752, 6.625, 19.412], [6.963, 6.645, 23.156], [6.963, 3.142, 23.154], [6.09, 4.473, 16.25], [7.608, 2.628, 14.966], [3.001, 8.403, 23.536], [0.054, 4.884, 17.774], [6.85, 4.753, 19.354], [8.213, 6.647, 21.571], [2.79, 10.136, 19.461], [7.914, 10.145, 19.479], [0.561, 8.398, 23.583], [9.342, 4.92, 19.863], [1.71, 6.647, 23.16], [8.213, 3.096, 19.459], [5.496, 3.146, 21.763], [1.692, 1.585, 19.324], [1.396, 9.906, 17.991], [2.902, 3.212, 19.491], [0.246, 3.145, 21.763], [5.818, 4.893, 23.584], [0.142, 1.196, 18.054], [3.936, 0.013, 17.789], [0.208, 6.662, 15.304], [1.712, 3.145, 23.157], [3.638, 0.146, 14.492], [4.102, 6.652, 17.926], [0.239, 6.647, 21.77], [4.099, 8.504, 19.741], [0.237, 10.148, 21.77], [7.949, 6.597, 19.418], [1.708, 10.148, 23.16], [8.253, 8.397, 23.526], [9.834, 3.062, 18.147], [5.451, 8.401, 17.958], [3.003, 1.398, 23.532], [2.968, 3.144, 21.575], [5.374, 5.064, 17.993], [5.488, 6.648, 21.772], [0.566, 4.895, 23.583], [9.624, 8.398, 22.056], [4.379, 4.895, 22.059], [8.701, 4.638, 16.44], [4.34, 3.172, 18.058], [9.338, 8.345, 19.969], [8.209, 10.148, 21.569], [4.092, 4.971, 19.931], [4.148, 1.358, 19.953], [5.813, 8.396, 23.586], [9.367, 10.058, 18.05], [5.22, 8.621, 16.026], [0.56, 1.401, 23.585], [6.823, 1.475, 19.797], [0.076, 8.402, 18.41], [1.546, 8.254, 19.802], [3.007, 4.896, 23.528], [8.253, 1.392, 23.529], [8.473, 8.646, 15.714], [8.853, 6.067, 13.488], [0.98, 1.438, 16.369], [6.422, 1.907, 12.68], [4.559, 3.423, 12.818], [0.472, 2.801, 12.467], [6.515, 10.221, 17.956], [8.137, 8.512, 10.806], [8.521, 6.634, 15.718], [2.454, 0.084, 16.114], [9.346, 1.341, 19.942], [5.77, 9.247, 12.999], [2.721, 6.001, 15.263], [0.384, 6.062, 13.143], [3.899, 8.206, 14.13], [6.673, 6.731, 17.753], [6.804, 8.959, 14.699], [1.427, 6.876, 17.579], [5.56, 0.289, 11.684]]}, "run_times": ["melt and quench of 2 cells with the learned potential PET-MAD, 64 runs (163 atoms): 2,152 to 5,158 s each on 4 vCPUs (AMD EPYC, Intel Xeon).", "r²SCAN relaxation, 127 runs (163 atoms): 127 to 1,056 s each on 16 vCPUs (AMD EPYC, Intel Xeon).", "HSE06 single point, 4 runs (163 atoms): 449 to 488 s each on 16 vCPUs (AMD EPYC)."]}